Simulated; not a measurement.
{"formula": "LuAl2", "space_group": "Fd-3m", "property": "relaxed structure and ground state", "method": {"name": "vdW-DF2", "program": "VASP 6.6.1", "in_general": "The crystal is relaxed with density functional theory in VASP, a plane-wave PAW code, using vdW-DF2, a nonlocal van der Waals functional, with spin. DFT starts from a learned potential's guess (PET-MAD or PET-OMat) where that lies near the starting structure, and from the starting structure too where the guess goes far. A few collinear magnetic orders are tried wherever a moment survives, and the relaxation keeps the starting symmetry unless such an order lowers it. All this is at 0 K, for perfectly ordered crystals, without zero-point energy, spin–orbit coupling or a Hubbard U. VASP gives the energies, forces and stresses, and our own optimiser moves the atoms and the cell, with the stress corrected for the finite cutoff."}, "structure": {"origin_choice": 2, "cell": {"a": 7.811}, "sites": [["Lu", "8a", 0.125, 0.125, 0.125], ["Al", "16d", 0.5, 0.5, 0.5]], "relaxed_in": "vdW-DF2", "starting_structure": "a calculated one from the Materials Project", "before_relaxation": {"space_group": "Fd-3m", "origin_choice": 2, "cell": {"a": 7.712}, "sites": [["Lu", "8a", 0.125, 0.125, 0.125], ["Al", "16d", 0.5, 0.5, 0.5]]}}, "values": {"volume_Å3_per_atom": 19.86, "density_g_per_cm3": 6.38, "formation_energy_eV_per_atom": -0.459, "band_gap_eV": 0.0, "magnetic_order": "none"}, "notes_on_the_results": {"notes": ["Relaxed LuAl₂: space group Fd-3m, 6 atoms in the primitive cell, 19.86 Å³ per atom, 6.38 g/cm³", "Neighbours: Lu has 12 Al at 3.24 Å and 4 Lu at 3.38 Å. Al has 6 Al at 2.76 Å and 6 Lu at 3.24 Å [icosahedron].", "Formation energy: −0.459 eV per atom, from hcp Lu (space group P6_3/mmc) and fcc Al (space group Fm-3m).", "Magnetism: no moments. No lower state came from starting with parallel spins.", "Band gap (vdW-DF2): none, so it is a metal. The density of states at the Fermi level, averaged over about 0.1 eV, is 0.64 per eV per atom."]}, "run_times": {"this_calculation": ["VASP, vdW-DF2 single point, 4 runs (6 atoms): from 24 s (6×6×6 k-mesh, light settings) to 35 s (6×6×6 k-mesh, spin-polarised, light settings) on 16 vCPUs, summing to 2.0 min.", "The learned potential PET-OMat, finite-difference Hessian to precondition DFT's relaxation (6 atoms): 11 s on 4 vCPUs (Intel Xeon).", "VASP, vdW-DF2 relaxation (6 atoms, 6×6×6 k-mesh, 4 steps): 1.8 min on 16 vCPUs (Intel Xeon).", "VASP, vdW-DF2 single point with band energies (6 atoms, 7×7×7 k-mesh, bands at 45 k-points): 33 s on 16 vCPUs (Intel Xeon).", "Together these used 70 vCPU-minutes."]}}